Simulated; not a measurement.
{"title": "HF breaking the last Si–Si back bond of (*Si)SiF₃, on Si₀.₅Ge₀.₅(100)-(2×1), with one H on each dimer atom (after 2 HF), at site 2", "sort": "cleavage of the last back bond", "process": "chemical etching, by neutral molecules or atoms in a vacuum, with no ions, light or solvent", "equation": "(*Si)SiF₃ + HF(g) → *SiH + SiF₄(g)", "notation": "A star marks an atom that is bound to the rest of the solid, a dot a dangling bond, and (g) one molecule or atom in the gas.", "surface": "Si₀.₅Ge₀.₅(100)-(2×1), with one H on each dimer atom. On the reacting Si atom, F took the place of H. The surface had already been through (*Ge)(*GeH)(*Si)SiF + HF(g) → (*Ge)(*Si)SiF₂ + *GeH₂. Then came (*Ge)(*Si)SiF₂ + HF(g) → (*Si)SiF₃ + *GeH. Each earlier step gave the lowest such product that a search found, whatever its barrier.", "molecules": ["HF, hydrogen fluoride"], "series": [{"series": "A molecule breaks one of a surface atom's bonds (the etchant: HF; the surface: Si₀.₅Ge₀.₅(100)-(2×1), with one H on each dimer atom; the site: 2; the bond: to *Si (a back bond); the atom's end groups: F₃; the atom's bonds to the solid: 1; the earlier steps: 2 × HF)", "what_changes": "the proton's relay", "here": "none"}, {"series": "A molecule breaks one of a surface atom's bonds (the etchant: HF; the proton's relay: none; the atom's end groups: F₃; the atom's bonds to the solid: 1; the earlier steps: 2 × HF; the kind of bond: one to the solid)", "what_changes": "the surface and its site", "here": "Si₀.₅Ge₀.₅(100)-(2×1), with one H on each dimer atom; site 2; (*Si)SiF₃; bond to *Si (a back bond)"}, {"series": "A molecule breaks one of a surface atom's bonds (the etchant: HF; the proton's relay: none; the surface: Si₀.₅Ge₀.₅(100)-(2×1), with one H on each dimer atom; the site: 2; the atom's end groups at first: F; the kind of bond: one to the solid; the earlier steps' gas: HF)", "what_changes": "the number of earlier steps on that atom, and where an atom has unlike bonds the one that breaks", "here": "2, (*Si)SiF₃, bond to *Si (a back bond)"}], "method": {"slab": "The slab was cut from the bulk crystal, with 7 atomic layers and an H-capped back. The lowest 2 layers and their H are held. For this record DFT relaxed all but the 32 held atoms of the slab's 84 (Ge₂₈Si₂₈H₂₅F₃), in a periodic cell of 11.07 by 11.07 Å at 90° (1.22 nm²) that is 25 Å high.", "dft": "Plane-wave PAW DFT, with a cutoff of 570 eV (around which the plane waves fade out), a 2×2 mesh of k-points shifted from Γ by 0.5 and 0.5 of a step, Gaussian smearing of 0.01 eV and a dipole correction. Each gas is one molecule in a box, at the same cutoff. Structures were converged on r²SCAN+rVV10's own forces, to 0.03 eV/Å unless a doubt says otherwise, by our optimiser, in which a learned potential only chooses the next point. Each energy is then a single point with a search for lower electronic states, magnetic ones included. The values in HSE06-D3(BJ), rev-vdW-DF2, RPBE and ωB97M-V are such single points on r²SCAN+rVV10's structures, and not those methods' own minima or saddles. RPBE has no dispersion term, so can put a state that dispersion binds, as it does a large adsorbed molecule, far too high.", "search": "Paths were searched with the potential PET-MAD (PET-MAD-S 1.6, learned from r²SCAN without spin), with D3(BJ) added. From 1 choice of reacting atoms it relaxed 109 poses with the bonds half made, tried to climb from 15 of them to saddles, and drove the bonds from 10 other starts, and found 24 paths, repeats included. 5 of the lowest paths were then tried in DFT. The record gives one that runs downhill from the gas if there is one, and otherwise the lowest, preferring those without side reactions. Each saddle has a negative curvature in DFT, and was followed down on both sides. A lower path, or another reaction altogether, may exist. Any barrier between the gas and the path's start wasn't searched for in DFT. Beside those counts, a second search from 34 new starts, with another learned potential, offered DFT one further path. The lowest product was also sought by a second search, from new starts.", "clusters": "A value “on a cluster” is the slab's in ωB97M-V, plus the named method's less ωB97M-V's on H10F4GeSi4, which is cut from each structure around the reacting atoms, with H on its 8 cut bonds. A gas is its own cluster. Those runs are the DFT code's, all-electron and scalar-relativistic, with the functionals in x2c-TZVPPall with added diffuse functions, and with no counterpoise correction. CCSD(T) is on restricted Hartree–Fock orbitals, with a frozen core and frozen natural orbitals, in x2c-TZVPPall, and MP2 adds the step to x2c-QZVPPall with diffuse functions, without extrapolating. Whatever the cluster leaves out, such as most of a molecule's binding by dispersion, stays the hybrid's. As a test of the cut, the change from r²SCAN+rVV10 to ωB97M-V in the barrier differs by 0.02 eV between cluster and slab, or 1% of that value.", "zero_point_terms": "They are harmonic, from the vibrations of 11 atoms at and around the reacting bonds, with all the others held.", "warnings": "The optimiser's points go through the program's interface for dynamics, which can warn of a trajectory's energy whenever the search jumps to an unrelated structure. A real change of electronic state at a given structure shows against its single point, and is then listed as a doubt."}, "known_errors": ["Where 17 saddles from the same search were set against experiments, mostly for small molecules on silicon and metals, r²SCAN+rVV10's energy from the gas was off by 0.38 eV on average (70% of their mean size), and too low in 16. Against seven measured activation energies of eliminations from silanes, halodisilanes and germanes in the gas, r²SCAN+rVV10 with zero-point terms was off by 0.18 eV on average (8%), and missed our mark on the changes between like reactions (0.28 eV off, or about 100% of their mean size). On those molecules ωB97M-V (7%) and CCSD(T) (5%) met our marks. The highest step of one atom's removal didn't predict the measured activation energies of eight whole etches of Si and SiO₂, and missed our mark. Three of those, all by halogens or their atoms, had a stage for which no path to a stable product was found, and the other five were off by 0.8 eV on average (about 80%).", "In a random 44 steps with a whole barrier, a harder search from another seed moved that by a mean 0.04 eV (3%), and lowered no highest saddle by over 0.05 eV, but in two it found only a barrier 0.3 or 0.5 eV (5 or 48%) higher. Of eight with a partial or stray path, it lowered one by 1.05 eV (75% of those barriers' mean). Of 11 with no barrier, it gave a saddle in one. ", "Energies are electronic ones, extrapolated to no smearing, with no zero-point, thermal or entropy terms and no spin–orbit coupling. They hold for this slab and coverage, and the slab's size wasn't varied for this case.", "A surface that earlier steps prepared may not be in its lowest form. ", "The earlier steps leave the group in a pit, where its neighbours' new atoms can press on it, and its leaving relieves that strain. "], "doubts": ["The alloy is one random arrangement, with each layer half Ge and every dimer Si–Ge, whereas Ge gathers at a real face."], "reacting_bonds": {"mechanism_searched": "The reacting Si atom gains F, and the Si atom from which it parts gains H.", "site_and_mechanism": "directly", "bonds_to_form": ["Si49–F85", "Si42–H86"], "bonds_to_break": ["F85–H86", "Si49–Si42"]}, "outcome": "One saddle was found on the path.", "values": [{"quantity": "barrier", "definition": "The energy of the saddle less that of the adsorbed complex. The path itself starts 0.20 eV above the latter, and no barrier between those two was calculated.", "eV": {"r²SCAN+rVV10": 1.49, "CCSD(T) on a cluster": 1.87, "HSE06-D3(BJ)": 1.67, "rev-vdW-DF2": 1.5, "RPBE": 1.63, "ωB97M-V": 1.73}, "agreement": "The slab's 4 methods with dispersion span 0.24 eV, or 16% of r²SCAN+rVV10's value.", "zero_point_term_to_add_eV": {"r²SCAN+rVV10": -0.12}}, {"quantity": "saddle's energy from the gas", "definition": "The energy of the saddle less that of the reactants apart. It's negative where the saddle lies below the gas's level.", "eV": {"r²SCAN+rVV10": 1.18, "CCSD(T) on a cluster": 1.59, "HSE06-D3(BJ)": 1.43, "rev-vdW-DF2": 1.24, "RPBE": 1.6, "ωB97M-V": 1.45}, "agreement": "The slab's 4 methods with dispersion agree on the sign, and span 0.27 eV, or 23% of r²SCAN+rVV10's value. RPBE, without dispersion, has the same sign as r²SCAN+rVV10.", "zero_point_term_to_add_eV": {"r²SCAN+rVV10": -0.06}}, {"quantity": "reverse barrier", "definition": "The energy of the saddle less that of the path's end.", "eV": {"r²SCAN+rVV10": 2.99, "CCSD(T) on a cluster": 3.45, "HSE06-D3(BJ)": 3.06, "rev-vdW-DF2": 2.89, "RPBE": 3.25, "ωB97M-V": 3.25}, "agreement": "The slab's 4 methods with dispersion span 0.36 eV, or 12% of r²SCAN+rVV10's value.", "zero_point_term_to_add_eV": {"r²SCAN+rVV10": -0.1}}, {"quantity": "adsorption energy", "definition": "The energy of the adsorbed complex less that of the reactants apart. It's negative where the gas binds, before it reacts. Only places near the reacting sites were searched.", "eV": {"r²SCAN+rVV10": -0.31, "CCSD(T) on a cluster": -0.28, "HSE06-D3(BJ)": -0.25, "rev-vdW-DF2": -0.25, "RPBE": -0.02, "ωB97M-V": -0.28}, "agreement": "The slab's 4 methods with dispersion agree on the sign, and span 0.06 eV, or 19% of r²SCAN+rVV10's value.", "zero_point_term_to_add_eV": {"r²SCAN+rVV10": 0.06}}, {"quantity": "reaction energy", "definition": "The energy of the products apart less that of the reactants apart. It's negative where the step releases energy. The surface after was relaxed from this path's end, and may not be in its lowest form.", "eV": {"r²SCAN+rVV10": -1.52, "CCSD(T) on a cluster": -1.58, "HSE06-D3(BJ)": -1.32, "rev-vdW-DF2": -1.42, "RPBE": -1.86, "ωB97M-V": -1.5}, "agreement": "The slab's 4 methods with dispersion agree on the sign, and span 0.20 eV, or 13% of r²SCAN+rVV10's value. RPBE, without dispersion, has the same sign as r²SCAN+rVV10.", "zero_point_term_to_add_eV": {"r²SCAN+rVV10": 0.02}}, {"quantity": "reaction energy before anything leaves", "definition": "The energy of the path's end less that of the reactants apart.", "eV": {"r²SCAN+rVV10": -1.81, "CCSD(T) on a cluster": -1.86, "HSE06-D3(BJ)": -1.63, "rev-vdW-DF2": -1.65, "RPBE": -1.64, "ωB97M-V": -1.8}, "agreement": "The slab's 4 methods with dispersion agree on the sign, and span 0.18 eV, or 10% of r²SCAN+rVV10's value. RPBE, without dispersion, has the same sign as r²SCAN+rVV10.", "zero_point_term_to_add_eV": {"r²SCAN+rVV10": 0.03}}, {"quantity": "desorption energy of what leaves", "definition": "The energy of the products apart less that of the path's end. It includes the surface's relaxation afterwards, and no barrier to it was searched for.", "eV": {"r²SCAN+rVV10": 0.29, "CCSD(T) on a cluster": 0.28, "HSE06-D3(BJ)": 0.31, "rev-vdW-DF2": 0.22, "RPBE": -0.22, "ωB97M-V": 0.3}, "agreement": "The slab's 4 methods with dispersion agree on the sign, and span 0.09 eV, or 31% of r²SCAN+rVV10's value. RPBE, without dispersion, has the opposite sign to r²SCAN+rVV10.", "zero_point_term_to_add_eV": {"r²SCAN+rVV10": -0.02}}], "rate_constants": {"about": "log₁₀ of rates in s⁻¹ over one saddle at one site, by harmonic transition-state theory. Each takes its method's energies, and r²SCAN+rVV10's quantum vibrations of the atoms that the zero-point terms cover, with those under 50 cm⁻¹ raised to that. The spread is that of the methods with dispersion. It isn't the whole error, since tunnelling, other paths, anharmonic motion and the other atoms' entropy are left out. None is given where a barrier is too low for the theory, or from a molecule that the method binds by under 3kT. They haven't been checked against measurements, and aren't rates of growth or etching.", "tables": [{"of": "From the gas over the saddle. It's for a free site and an ideal gas at 1 Torr, and holds while adsorbed molecules mostly desorb again. None is given where they would mostly fill the site.", "rates": [{"celsius": 25, "log10_per_second": {"r²SCAN+rVV10": -16.0, "CCSD(T) on a cluster": -23.0, "HSE06-D3(BJ)": -20.2, "rev-vdW-DF2": -17.2, "RPBE": -23.2, "ωB97M-V": -20.6}, "spread_in_decades": 7.0}, {"celsius": 250, "log10_per_second": {"r²SCAN+rVV10": -8.1, "CCSD(T) on a cluster": -12.1, "HSE06-D3(BJ)": -10.5, "rev-vdW-DF2": -8.7, "RPBE": -12.2, "ωB97M-V": -10.7}, "spread_in_decades": 4.0}, {"celsius": 600, "log10_per_second": {"r²SCAN+rVV10": -3.7, "CCSD(T) on a cluster": -6.1, "HSE06-D3(BJ)": -5.2, "rev-vdW-DF2": -4.1, "RPBE": -6.2, "ωB97M-V": -5.3}, "spread_in_decades": 2.4}]}, {"of": "From the adsorbed complex over the saddle. The molecule can desorb instead, so this doesn't rank gases by how readily they react.", "rates": [{"celsius": 25, "log10_per_second": {"r²SCAN+rVV10": -11.2, "CCSD(T) on a cluster": -17.6, "HSE06-D3(BJ)": -14.4, "rev-vdW-DF2": -11.4, "RPBE": null, "ωB97M-V": -15.2}, "spread_in_decades": 6.4}, {"celsius": 250, "log10_per_second": {"r²SCAN+rVV10": -1.4, "CCSD(T) on a cluster": -5.0, "HSE06-D3(BJ)": -3.2, "rev-vdW-DF2": -1.5, "RPBE": null, "ωB97M-V": -3.7}, "spread_in_decades": 3.6}, {"celsius": 600, "log10_per_second": {"r²SCAN+rVV10": 3.8, "CCSD(T) on a cluster": null, "HSE06-D3(BJ)": null, "rev-vdW-DF2": null, "RPBE": null, "ωB97M-V": null}}]}, {"of": "Backwards from the path's end over the saddle. The molecule can desorb instead, so this doesn't rank gases by how readily they react.", "rates": [{"celsius": 25, "log10_per_second": {"r²SCAN+rVV10": -37.2, "CCSD(T) on a cluster": -45.0, "HSE06-D3(BJ)": -38.4, "rev-vdW-DF2": -35.6, "RPBE": null, "ωB97M-V": -41.7}, "spread_in_decades": 9.4}, {"celsius": 250, "log10_per_second": {"r²SCAN+rVV10": -16.1, "CCSD(T) on a cluster": -20.6, "HSE06-D3(BJ)": -16.8, "rev-vdW-DF2": -15.2, "RPBE": null, "ωB97M-V": -18.7}, "spread_in_decades": 5.4}, {"celsius": 600, "log10_per_second": {"r²SCAN+rVV10": -4.8, "CCSD(T) on a cluster": -7.5, "HSE06-D3(BJ)": -5.2, "rev-vdW-DF2": null, "RPBE": null, "ωB97M-V": -6.4}}]}]}, "notes": ["A separate search over sites and conformers found no product of this equation alone that lies more than 0.05 eV below this path's."], "states": {"about": "All of these are r²SCAN+rVV10's, unless a key names another method. An atom's number is its place in the cell, and a bonded neighbour is any atom within about 1.3 times the sum of the covalent radii, which at a saddle can be a mere contact. Energies count from the surface before the step, with any arriving gas far away. An imaginary wavenumber is from DFT's curvature along a direction that the optimiser's model gave, so its size is a lower limit. Stiff vibrations are the harmonic ones above 1300 cm⁻¹, of the atoms around the reacting bonds alone. Bader's charges are left out where their basins were doubtful, and on a slab with covalent bonds between like atoms, where their signs can mislead. Löwdin's are on another scale, and are too positive by the electrons that their orbitals miss, as their mean shows. A slab's gap and edges are those of the whole thin slab at its k-points, surface states and underside included, so they aren't the material's own. Those points omit Γ, so they can overstate even the slab's gap, and serve only to compare states. Where a molecule has no bound empty level, its LUMO is a state of its box. The dipole is the whole cell's, and is positive where its positive end is on top.", "in_order": [{"state": "the surface before the step", "is": "a minimum", "lengths_Å": {"Si49–Si42": 2.33}, "stiff_vibrations_per_cm": [2083], "bonded_neighbours_Å": {"Si42": "Si49 2.33, Si34 2.38, Si37 2.39, Ge50 2.41", "Si49": "F81 1.58, F83 1.59, F80 1.59, Si42 2.33"}, "loewdin_charges_e": {"Si42": -0.05, "Si49": 1.65, "mean of all atoms": 0.03}, "gap_eV": {"r²SCAN+rVV10": 1.79, "HSE06-D3(BJ)": 2.2}, "band_edges_from_the_vacuum_eV": {"r²SCAN+rVV10": {"highest_filled": -5.34, "lowest_empty": -3.54}, "HSE06-D3(BJ)": {"highest_filled": -5.57, "lowest_empty": -3.37}}, "dipole_e_Å": -0.17}, {"state": "the arriving gas", "is": "a molecule of HF", "lengths_Å": {"F85–H86": 0.92}, "stiff_vibrations_per_cm": [4095], "bonded_neighbours_Å": {"F85": "H86 0.92", "H86": "F85 0.92"}, "loewdin_charges_e": {"F85": -0.46, "H86": 0.53, "mean of all atoms": 0.04}, "homo_lumo_gap_eV": {"r²SCAN+rVV10": 9.73, "HSE06-D3(BJ)": 10.74}}, {"state": "the adsorbed complex", "is": "a minimum off the path, the lowest that was found with the gas whole, which may lie at another site", "energy_eV": -0.31, "lengths_Å": {"F85–H86": 0.93, "H86–F81": 1.78, "F85–Ge56": 3.17}, "stiff_vibrations_per_cm": [2082, 3874], "bonded_neighbours_Å": {"Ge56": "H79 1.53, Si48 2.39, Si51 2.44, Ge41 2.42", "F81": "Si49 1.61", "F85": "H86 0.93", "H86": "F85 0.93"}, "loewdin_charges_e": {"Ge56": 0.08, "F81": -0.47, "F85": -0.46, "H86": 0.5, "mean of all atoms": 0.03}, "gap_eV": {"r²SCAN+rVV10": 1.8, "HSE06-D3(BJ)": 2.2}, "dipole_e_Å": -0.23}, {"state": "the path's start", "is": "a minimum", "energy_eV": -0.11, "lengths_Å": {"Si49–F85": 3.76, "Si42–H86": 4.64, "F85–H86": 0.93, "Si49–Si42": 2.37}}, {"state": "the saddle", "is": "a saddle", "energy_eV": 1.18, "lengths_Å": {"Si49–F85": 1.92, "Si42–H86": 1.84, "F85–H86": 1.17, "Si49–Si42": 2.62}, "angles_deg": {"H86–F85–Si49": 68, "Si42–Si49–F85": 81, "F85–H86–Si42": 164, "Si49–Si42–H86": 44}, "imaginary_wavenumber_per_cm": 988, "stiff_vibrations_per_cm": [1405, 2109], "bonded_neighbours_Å": {"Si42": "H86 1.84, Si37 2.39, Si34 2.41, Si49 2.62, Ge50 2.41", "Si49": "F80 1.58, F83 1.58, F81 1.61, F85 1.92, H86 1.83, Si42 2.62", "F85": "H86 1.17, Si49 1.92", "H86": "F85 1.17, Si49 1.83, Si42 1.84"}, "loewdin_charges_e": {"Si42": -0.03, "Si49": 1.81, "F85": -0.42, "H86": 0.28, "mean of all atoms": 0.03}, "gap_eV": {"r²SCAN+rVV10": 1.78, "HSE06-D3(BJ)": 2.19}, "dipole_e_Å": -0.27}, {"state": "the path's end", "is": "a minimum", "energy_eV": -1.81, "lengths_Å": {"Si49–F85": 1.56, "Si42–H86": 1.49, "F85–H86": 3.28, "Si49–Si42": 4.21}, "stiff_vibrations_per_cm": [2068, 2176], "bonded_neighbours_Å": {"Si42": "H86 1.49, Si37 2.35, Si34 2.37, Ge50 2.39", "Si49": "F83 1.56, F81 1.56, F85 1.56, F80 1.56", "F85": "Si49 1.56", "H86": "Si42 1.49"}, "loewdin_charges_e": {"Si42": 0.16, "Si49": 2.16, "F85": -0.46, "H86": -0.08, "mean of all atoms": 0.03}, "gap_eV": {"r²SCAN+rVV10": 1.83, "HSE06-D3(BJ)": 2.23}, "dipole_e_Å": 0.01}, {"state": "the surface after the step", "is": "a minimum", "lengths_Å": {"Si42–H86": 1.49}, "stiff_vibrations_per_cm": [2069, 2184], "bonded_neighbours_Å": {"Si42": "H86 1.49, Si37 2.36, Si34 2.37, Ge50 2.39", "H86": "Si42 1.49"}, "loewdin_charges_e": {"Si42": 0.16, "H86": -0.06, "mean of all atoms": 0.03}, "gap_eV": {"r²SCAN+rVV10": 1.82, "HSE06-D3(BJ)": 2.23}, "band_edges_from_the_vacuum_eV": {"r²SCAN+rVV10": {"highest_filled": -5.07, "lowest_empty": -3.25}, "HSE06-D3(BJ)": {"highest_filled": -5.29, "lowest_empty": -3.06}}, "dipole_e_Å": 0.01}, {"state": "the leaving gas", "is": "a molecule of SiF₄", "lengths_Å": {"Si49–F85": 1.56}, "bonded_neighbours_Å": {"Si49": "F83 1.56, F85 1.56, F81 1.56, F80 1.56", "F85": "Si49 1.56"}, "loewdin_charges_e": {"Si49": 2.19, "F85": -0.47, "mean of all atoms": 0.06}, "homo_lumo_gap_eV": {"r²SCAN+rVV10": 10.51, "HSE06-D3(BJ)": 11.53}}]}, "structures": {"about": "Positions in Å of the reacting groups and the atoms that hold them, with the vacuum along +z. The minima and saddles are r²SCAN+rVV10's. The slab is periodic in its plane, so two bonded atoms may be printed a cell apart.", "the path's start": "Si34 5.53 8.30 12.68; Si37 8.24 5.49 12.48; Si42 7.05 6.92 13.96; Si49 6.24 5.90 15.93; Ge50 8.92 7.91 15.10; F80 4.89 6.60 16.47; F81 7.28 6.24 17.09; F83 6.05 4.34 16.17; F85 2.54 5.41 16.44; H86 3.33 5.89 16.54", "the saddle": "Si34 5.54 8.37 12.61; Si37 8.19 5.49 12.51; Si42 7.01 7.01 13.94; Si49 6.08 6.30 16.28; Ge50 8.91 7.91 15.12; F80 6.12 7.61 17.16; F81 7.54 5.65 16.53; F83 5.22 5.18 17.00; F85 4.46 6.90 15.46; H86 5.35 6.87 14.71", "the path's end": "Si34 5.54 8.34 12.62; Si37 8.26 5.52 12.40; Si42 7.04 6.94 13.82; Si49 5.08 7.02 17.54; Ge50 8.84 7.81 15.12; F80 5.40 8.13 16.49; F81 6.35 6.15 17.78; F83 4.66 7.70 18.88; F85 3.91 6.12 17.03; H86 6.26 6.08 14.74"}, "run_times": ["r²SCAN+rVV10 relaxation, with the learned potential PET-MAD choosing the steps, 14 runs (80 to 86 atoms): 50 to 166 s each on 16 vCPUs (AMD EPYC, Intel Xeon).", "r²SCAN+rVV10 single point, with a search for lower electronic states, 17 runs (80 to 86 atoms): 74 to 277 s each on 16 vCPUs (AMD EPYC, Intel Xeon).", "search for the lowest product with the learned potential PET-MAD and D3(BJ), 3 runs (82 to 86 atoms): 75 to 285 s each on 16 vCPUs (AMD EPYC, Intel Xeon).", "r²SCAN+rVV10 relaxation of a molecule in the DFT code, with the learned potential PET-MAD choosing the steps, 3 runs (2 to 5 atoms): 11 to 36 s each on 8 vCPUs (AMD EPYC).", "r²SCAN+rVV10 single point of a molecule in the DFT code, with a search for lower electronic states, 3 runs (2 to 5 atoms): 17 to 34 s each on 8 vCPUs (AMD EPYC).", "relaxations with the learned potential PET-MAD and D3(BJ) (84 atoms): 229 s on 8 vCPUs (AMD EPYC).", "search for the step's paths with the learned potential PET-MAD and D3(BJ) (86 atoms): 2,134 s on 16 vCPUs (AMD EPYC).", "starts for a second search with the learned potential PET-MAD and D3(BJ) (86 atoms): 373 s on 8 vCPUs (AMD EPYC).", "searches for saddles and their ends with a learned potential, and not DFT (86 atoms): 22 s on one shared H100.", "single points on a second search's paths with the learned potential PET-MAD and D3(BJ) (86 atoms): 49 s on 4 vCPUs (AMD EPYC).", "r²SCAN+rVV10 search for saddles and their ends in the DFT code, with the learned potential PET-MAD choosing the steps (86 atoms): 1,460 s on 16 vCPUs (AMD EPYC).", "first guesses at the step's saddles with the learned potential PET-MAD and D3(BJ) (86 atoms): 228 s on 16 vCPUs (Intel Xeon).", "relaxations with a learned potential, and not DFT (81 atoms): 14 s on one shared H100.", "checks of the proposed structures with the learned potential PET-MAD and D3(BJ) (86 atoms): 32 s on 8 vCPUs (AMD EPYC).", "rev-vdW-DF2 single point of a molecule in the DFT code, with a search for lower electronic states, 2 runs (2 to 5 atoms): 9 to 17 s each on 8 vCPUs (AMD EPYC).", "RPBE single point of a molecule in the DFT code, with a search for lower electronic states, 2 runs (2 to 5 atoms): 6 to 10 s each on 8 vCPUs (AMD EPYC).", "HSE06-D3(BJ) single point of a molecule in the DFT code, with a search for lower electronic states, 2 runs (2 to 5 atoms): 12 to 16 s each on 8 vCPUs (AMD EPYC).", "ωB97M-V single point of a molecule in the DFT code, with a search for lower electronic states, 2 runs (2 to 5 atoms): 30 to 40 s each on 8 vCPUs (AMD EPYC).", "rev-vdW-DF2 single point, with a search for lower electronic states (84 atoms): 66 s on 16 vCPUs (AMD EPYC).", "RPBE single point, with a search for lower electronic states (84 atoms): 71 s on 16 vCPUs (AMD EPYC).", "HSE06-D3(BJ) single point, with a search for lower electronic states (84 atoms): 19 s on one H200.", "ωB97M-V single point, with a search for lower electronic states (84 atoms): 55 s on one H200.", "rev-vdW-DF2 single points on 4 structures in the DFT code, with a search for lower electronic states (86 atoms): 211 s on 16 vCPUs (AMD EPYC).", "RPBE single points on 4 structures in the DFT code, with a search for lower electronic states (86 atoms): 263 s on 16 vCPUs (Intel Xeon).", "HSE06-D3(BJ) single points on 4 structures in the DFT code, with a search for lower electronic states (86 atoms): 70 s on one H200.", "ωB97M-V single points on 4 structures in the DFT code, with a search for lower electronic states (86 atoms): 201 s on one H200.", "r²SCAN+rVV10 force constants by finite differences in the DFT code, 5 runs (81 to 86 atoms): 571 to 816 s each on 16 vCPUs (AMD EPYC, Intel Xeon).", "r²SCAN+rVV10 force constants by finite differences in the DFT code, 2 runs (2 to 5 atoms): 25 to 86 s each on 8 vCPUs (AMD EPYC).", "single points of a molecule or a capped cluster in HSE06-D3(BJ), ωB97M-V, r²SCAN+rVV10, in a triple-zeta basis, in the DFT code, 7 runs (2 to 19 atoms): 3 to 22 s each on 8 vCPUs (AMD EPYC).", "CCSD(T) of a molecule or a capped cluster in a triple-zeta basis, with MP2 in a quadruple-zeta one, in the DFT code (17 atoms): 73 s on 16 vCPUs (AMD EPYC).", "CCSD(T) of a molecule or a capped cluster in a triple-zeta basis, with MP2 in a quadruple-zeta one, in the DFT code, 3 runs (2 to 14 atoms): 4 to 31 s each on 8 vCPUs (AMD EPYC).", "CCSD(T) of a molecule or a capped cluster in a triple-zeta basis, with MP2 in a quadruple-zeta one, in the DFT code, 3 runs (19 atoms): 37 to 44 s each on 32 vCPUs (AMD EPYC)."]}